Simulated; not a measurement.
{"series": "Decomposition of MO3 in the gas", "what_changes": "the metal M", "about": "These values are gathered from the members' own records, and the series may have further members that aren't given here. A pair of members is compared in the methods that have both. The methods disagree on it if two put it in opposite orders, each by more than any stated margin, and it's otherwise too close to tell if one is within that margin. Signs are counted likewise. A percentage is null where the mean size is within the margin. Agreement between methods doesn't show that they're right.", "quantities": [{"quantity": "log10 of the forward rate per second of the first step of decomposition, or of a ceiling on it, at 300 °C", "methods_and_checks": ["Single points in Gaussian bases in the DFT code, on PBE0-D3(BJ) structures, for the single steps that a search with the learned potential OrbMol-v2 found likeliest. Saddles have transition-state theory's rates, and bonds that break without one a ceiling, from rejoining at every collision. The rates are for 10 Pa of the vapour in 100 Pa of N2, and are forward ones alone, so less is lost where the products rejoin. Surfaces, chains and routes of several steps aren't counted, and can be far faster. Against 5 measured rates of silanes' and aluminium alkyls' eliminations at high pressure, the rates were off by a mean factor of 18.1 in ωB97M-V, 19.8 in PBE0-D3(BJ) and 86.0 in r²SCAN-D4. As free-energy barriers, in ωB97M-V, 8 differences between them of over 0.2 eV (0.68 on average) were 29% off, and 100% had the right sign. So ωB97M-V missed our pass mark (tenfold, with differences under 50% off and 85% right in sign). No transition metal's rate was checked, nor the slowing at low pressure."], "members": [{"member": "MoO3", "note": "In ωB97M-V at 300 °C the fastest is MoO3 → MoO2 + O, which has only a ceiling. It's for single molecules, with no oligomer counted. Its own record has doubts.", "ωB97M-V": -36.9, "PBE0-D3(BJ)": -37.0, "r²SCAN-D4": -40.1, "ωB97M(2)": -39.5, "CCSD(T)": -38.2}, {"member": "RuO3", "note": "In ωB97M-V at 300 °C the fastest is RuO3 → RuO2 + O, which has only a ceiling. It's for single molecules, with no oligomer counted. Its own record has doubts.", "ωB97M-V": -21.2, "PBE0-D3(BJ)": -21.7, "r²SCAN-D4": -28.9, "ωB97M(2)": -27.3, "CCSD(T)": -26.6}, {"member": "WO3", "note": "In ωB97M-V at 300 °C the fastest is WO3 → WO2 + O, which has only a ceiling. It's for single molecules, with no oligomer counted. Its own record has doubts.", "ωB97M-V": -38.5, "PBE0-D3(BJ)": -39.3, "r²SCAN-D4": -41.7, "ωB97M(2)": -40.3, "CCSD(T)": -38.8}, {"member": "IrO3", "note": "In ωB97M-V at 300 °C the fastest is IrO3 → IrO2 + O, which has only a ceiling. It's for single molecules, with no oligomer counted. Its own record has doubts.", "ωB97M-V": -22.1, "PBE0-D3(BJ)": -24.5, "r²SCAN-D4": -30.0, "ωB97M(2)": -23.9, "CCSD(T)": -24.2}], "agreement": {"margin": 0.5, "all methods": {"on_each_member's_sign": {"agree": 4, "disagree": 0}, "on_each_pair's_order": {"agree": 5, "disagree": 1}}, "PBE0-D3(BJ) against ωB97M-V": {"on_each_member's_sign": {"agree": 4, "disagree": 0}, "on_each_pair's_order": {"agree": 6, "disagree": 0}, "mean_difference": -0.95, "mean_absolute_difference_as_percent_of_the_mean_size": 3.2, "mean_absolute_difference_in_changes_between_members_as_percent_of_their_mean_size": 10.8}, "r²SCAN-D4 against ωB97M-V": {"on_each_member's_sign": {"agree": 4, "disagree": 0}, "on_each_pair's_order": {"agree": 6, "disagree": 0}, "mean_difference": -5.5, "mean_absolute_difference_as_percent_of_the_mean_size": 18.5, "mean_absolute_difference_in_changes_between_members_as_percent_of_their_mean_size": 27.9}, "ωB97M(2) against ωB97M-V": {"on_each_member's_sign": {"agree": 4, "disagree": 0}, "on_each_pair's_order": {"agree": 5, "disagree": 1}, "mean_difference": -3.07, "mean_absolute_difference_as_percent_of_the_mean_size": 10.4, "mean_absolute_difference_in_changes_between_members_as_percent_of_their_mean_size": 20.5}, "CCSD(T) against ωB97M-V": {"on_each_member's_sign": {"agree": 4, "disagree": 0}, "on_each_pair's_order": {"agree": 5, "disagree": 1}, "mean_difference": -2.28, "mean_absolute_difference_as_percent_of_the_mean_size": 7.7, "mean_absolute_difference_in_changes_between_members_as_percent_of_their_mean_size": 24.1}}}]}